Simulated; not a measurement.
{"formula": "CoAuZn5", "space_group": "P4/mmm", "property": "magnetic ground state among collinear orders", "method": {"name": "r²SCAN", "program": "dft", "known_error": "On metals of V to Ni other than oxides and halides in our tests, it told rightly whether a magnet has a net moment or is an antiferromagnet in 82 of 96, made strong magnets' net moments 14% too large on average, and gave moments to 13 of 22 that have no magnetic order. Its competing phases and elements may have used any of our builds. Put on one zero, their energies agreed within 0.13 meV per atom in nine of ten, but about one magnetic run in fifty ended in another state."}, "notes": ["The moments are spins alone, and a site's is that within a sphere whose radius is about 0.4 of its atom's shortest bond.", "The values with spin–orbit coupling rest on a further run, with no atom moved and the spins started along c. All the others leave it out.", "r²SCAN puts the magnetic metals Cr, Fe and Co too low in energy beside many of their compounds, so one that has been made can seem unstable, most of all where that element is among its competing phases.", "Plain r²SCAN's moments in the antiferromagnetic metals that we tested were about right where the measured ones are large, but 1 to 2 μB too high where those are about 2 μB or less. Plain r²SCAN also gives moments, small or large, to many metals that have no magnetic order."], "caution": "Some of these results are doubtful; see the notes after them.", "values": {"magnetic_order": "antiferromagnetic", "kind_of_order_is_decided_in_this_method": true, "net_moment_μB_per_formula_unit": 0.0, "site_moments_μB": {"Co": [1.51, -1.51]}, "with_spin_orbit": {"sizes_of_spin_moments_μB": {"Co": 1.5}}, "without_it_on_the_same_k_points": {"sizes_of_spin_moments_μB": {"Co": 1.51}}, "list_of_orders": [{"order": "the ground state's order (spins opposed in none of the Co–Co pairs at 3.64 Å and all at 7.76 Å)", "energy_meV_per_magnetic_atom": -13.9}, {"order": "parallel spins", "energy_meV_per_magnetic_atom": 0}, {"order": "spins opposed in half of the Co–Co pairs at 3.64 Å and none at 7.76 Å", "energy_meV_per_magnetic_atom": 47}, {"order": "spins opposed in all of the Co–Co pairs at 3.64 Å and all at 7.76 Å", "energy_meV_per_magnetic_atom": 56}]}, "structure": {"cell": {"a": 3.644, "c": 7.758}, "sites": [["Co", "1a", 0, 0, 0], ["Au", "1d", 0.5, 0.5, 0.5], ["Zn", "1c", 0.5, 0.5, 0], ["Zn", "4i", 0, 0.5, 0.251]], "relaxed_in": "r²SCAN", "starting_structure": "a calculated one from the Alexandria database"}, "ground_state": {"method": "r²SCAN", "program": "dft", "energy_above_hull_meV_per_atom": 79}, "notes_on_the_results": {"notes": ["By their coarse meshes of k-points, the list's energies can be several meV off.", "Spins are parallel out to 7.29 Å, and opposed in all of the Co–Co pairs at 7.76 Å and in none at 8.15 Å. The spins form alternating (001) layers, 7.8 Å apart.", "This is the lowest state found from seven collinear starts. The list's distances and energies, per Co, are from rougher runs with fewer k-points, on the structure relaxed from parallel spins. With the full k-points, and relaxed only where that promised a gain, this state lies 8.2 meV per Co below parallel spins. Relaxing this order promised next to no gain, so its structure is the one to which the parallel start relaxed. The list leaves out further states, from +57 up."]}}